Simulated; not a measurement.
{"title": "H₂O replacing I on (*Si)₂(*SiI)SiI, on Si(100)-(2×1), with one I on each dimer atom", "sort": "exchange of an end group", "process": "chemical etching, by neutral molecules or atoms in a vacuum, with no ions, light or solvent", "equation": "(*Si)₂(*SiI)SiI + H₂O(g) → (*Si)₂(*SiI)Si(OH) + HI(g)", "notation": "A star marks an atom that is bound to the rest of the solid, a dot a dangling bond, and (g) one molecule or atom in the gas.", "surface": "Si(100)-(2×1), with one I on each dimer atom. It was made from the H-ended face, with I in place of each H.", "molecules": ["H₂O, water"], "series": [{"series": "A molecule breaks one of a surface atom's bonds (the proton's relay: none; the surface: Si(100)-(2×1), with one I on each dimer atom; the site: 1; the bond: to I; the atom's end groups: I; the atom's bonds to the solid: 3)", "what_changes": "the etchant", "here": "H₂O"}, {"series": "A molecule breaks one of a surface atom's bonds (the etchant: H₂O; the surface: Si(100)-(2×1), with one I on each dimer atom; the site: 1; the bond: to I; the atom's end groups: I; the atom's bonds to the solid: 3)", "what_changes": "the proton's relay", "here": "none"}, {"series": "A molecule breaks one of a surface atom's bonds (the etchant: H₂O; the proton's relay: none; the atom's end groups: I; the atom's bonds to the solid: 3; the kind of bond: an end group's)", "what_changes": "the surface and its site", "here": "Si(100)-(2×1), with one I on each dimer atom; site 1; (*Si)₂(*SiI)SiI; bond to I"}, {"series": "A molecule breaks one of a surface atom's bonds (the etchant: H₂O; the proton's relay: none; the surface: Si(100)-(2×1), with one X on each dimer atom; the site: 1; the bond: to X; the atom's end groups: X; the atom's bonds to the solid: 3)", "what_changes": "the halogen X", "here": "I"}], "method": {"slab": "The slab was cut from the bulk crystal, with 7 atomic layers and an H-capped back. The lowest 2 layers and their H are held. For this record DFT relaxed all but the 32 held atoms of the slab's 80 (Si₅₆H₁₆I₈), in a periodic cell of 10.87 by 10.87 Å at 90° (1.18 nm²) that is 27.5 Å high. The cell's sides and the held atoms' places were set beforehand, with our DFT code, another plane-wave PAW code.", "dft": "Plane-wave PAW DFT in VASP 6.6.1, with a cutoff of 500 eV, a 2×2 mesh of k-points shifted from Γ by 0.5 and 0.5 of a step, Gaussian smearing of 0.01 eV and a dipole correction. Each gas is one molecule in a box, at the same cutoff. The PAW datasets are VASP's H_GW, I, O_GW_new and Si, whose projectors are applied in real space on slabs. Structures were converged on r²SCAN+rVV10's own forces, to 0.03 eV/Å unless a doubt says otherwise, by our optimiser, in which a learned potential only chooses the next point. Each energy is then a single point from a fresh start, with its total moment held at a whole number. Where a closed shell on a slab had orbitals that polarise easily, or a narrow gap, a start with opposed moments was tried too, and a triplet if that won, if the gap was narrow or, in r²SCAN+rVV10, if one atom had filled and empty levels close together. A molecule with a small gap was tried at other total moments. Other methods began from r²SCAN+rVV10's moments, and on a slab kept an open shell's total. The lowest state is given, and that search can miss a lower one. The values in HSE06-D3(BJ), rev-vdW-DF2 and RPBE are such single points on r²SCAN+rVV10's structures, and not those methods' own minima or saddles. RPBE has no dispersion term, so can put a state that dispersion binds, as it does a large adsorbed molecule, far too high. Short launches in RPBE start each run, seed its spins, and print the charges of r²SCAN+rVV10's orbitals, which they then hold still. Their energies and forces, of which VASP can warn, aren't used. HSE06's exact exchange is on VASP's coarser grid (PRECFOCK = Fast), which by an estimate puts about 1% of such cases off by 0.02 to 0.05 eV, or over 10% of a small value.", "search": "Paths were searched with the potential PET-MAD (PET-MAD-S 1.6, learned from r²SCAN without spin), with D3(BJ) added. From 1 choice of reacting atoms it relaxed 98 poses with the bonds half made, tried to climb from 4 of them to saddles, and drove the bonds from 10 other starts, and found 8 paths, repeats included. 5 of the lowest paths were then tried in DFT. The record gives one that runs downhill from the gas if there is one, and otherwise the lowest, preferring those without side reactions. Each saddle has a negative curvature in DFT, and was followed down on both sides. A lower path, or another reaction altogether, may exist. Any barrier between the gas and the path's start wasn't searched for in DFT. Beside those counts, a second search from 25 new starts, with another learned potential, offered DFT two further paths. The path that is given came from it. The lowest product was also sought by a second search, from new starts.", "clusters": "A value “on a cluster” is the slab's in HSE06-D3(BJ), plus the named method's less HSE06-D3(BJ)'s on H11IOSi4, which is cut from each structure around the reacting atoms, with H on its 9 cut bonds. A gas is its own cluster. Those runs are PySCF's, all-electron and scalar-relativistic (X2C), with density fitting and no counterpoise correction. The functionals are in x2c-TZVPPall with added diffuse functions, and the VV10 and rVV10 terms are evaluated on densities that were converged without them. CCSD(T) is on restricted Hartree–Fock orbitals in x2c-TZVPPall, with a frozen core, and without the empty natural orbitals that MP2 and HSE06 hardly fill. MP2 adds those orbitals and the step to x2c-QZVPPall with diffuse functions, without extrapolating. Whatever the cluster leaves out, such as most of a molecule's binding by dispersion, stays the hybrid's. As a test of the cut, the change from r²SCAN+rVV10 to HSE06-D3(BJ) in the barrier differs by 0.03 eV between cluster and slab, or 4% of that value. In six steps of deposition, ωB97M-V's values on a cluster lay a mean 0.07 eV (6%) from its values on the whole slab in our DFT code, mostly binding more, and 0.19 eV (25%) for one adsorption.", "zero_point_terms": "They are harmonic, from the vibrations of 8 atoms at and around the reacting bonds, with all the others held. DFT's are from central differences of 0.03 Å, which soften the turning of an X–H, so that a free H₂'s or HF's reads up to about 200i cm⁻¹. "}, "known_errors": ["Where 17 saddles from the same search were set against experiments, mostly for small molecules on silicon and metals, r²SCAN+rVV10's energy from the gas was off by 0.38 eV on average (70% of their mean size), and too low in 16. Against seven measured activation energies of eliminations from silanes, halodisilanes and germanes in the gas, r²SCAN+rVV10 with zero-point terms was off by 0.18 eV on average (8%), and missed our mark on the changes between like reactions (0.28 eV off, or about 100% of their mean size). On those molecules ωB97M-V (7%) and CCSD(T) (5%) met our marks. The highest step of one atom's removal didn't predict the measured activation energies of eight whole etches of Si and SiO₂, and missed our mark. Three of those, all by halogens or their atoms, had a stage for which no path to a stable product was found, and the other five were off by 0.8 eV on average (about 80%). These checks, and any counts of repeated searches, are from calculations in our DFT code, another code. The quickest 26 of 28 steps that were searched afresh in both codes had the same sort of outcome, though in one a search found only a part of the path. Their r²SCAN+rVV10 barriers and other energies differed by a mean 0.018 eV (under 2%), and by at most 0.05 eV but for two reaction energies (0.13 and 0.28 eV), whose searches probably found different products. The other 2 weren't compared.", "In a random 44 steps with a whole barrier, a harder search from another seed moved that by a mean 0.04 eV (3%), and lowered no highest saddle by over 0.05 eV, but in two it found only a barrier 0.3 or 0.5 eV (5 or 48%) higher. Of eight with a partial or stray path, it lowered one by 1.05 eV (75% of those barriers' mean). Of 11 with no barrier, it gave a saddle in one. ", "Energies are electronic ones, extrapolated to no smearing, with no zero-point, thermal or entropy terms and no spin–orbit coupling. They hold for this slab and coverage, and the slab's size wasn't varied for this case."], "doubts": ["This face is ideally flat, whereas an etched wafer is rougher.", "Some of these results are doubtful; see the notes after them."], "reacting_bonds": {"mechanism_searched": "The reacting Si atom gains OH, and the I atom from which it parts gains H.", "site_and_mechanism": "directly", "bonds_to_form": ["Si49–O81", "I73–H82"], "bonds_to_break": ["O81–H82", "Si49–I73"]}, "outcome": "One saddle was found on the path.", "values": [{"quantity": "barrier", "definition": "The energy of the saddle less that of the adsorbed complex. The path itself starts 0.52 eV above the latter, and no barrier between those two was calculated.", "eV": {"r²SCAN+rVV10": 0.93, "CCSD(T) on a cluster": 1.17, "HSE06-D3(BJ)": 1.06, "rev-vdW-DF2": 0.86, "RPBE": 1.23, "ωB97M-V on a cluster": 1.06}, "agreement": "The slab's 3 methods with dispersion span 0.20 eV, or 22% of r²SCAN+rVV10's value.", "zero_point_term_to_add_eV": {"r²SCAN+rVV10": 0.03}}, {"quantity": "saddle's energy from the gas", "definition": "The energy of the saddle less that of the reactants apart. It's negative where the saddle lies below the gas's level.", "eV": {"r²SCAN+rVV10": 0.73, "CCSD(T) on a cluster": 1.01, "HSE06-D3(BJ)": 0.88, "rev-vdW-DF2": 0.7, "RPBE": 1.28, "ωB97M-V on a cluster": 0.9}, "agreement": "The slab's 3 methods with dispersion agree on the sign, and span 0.18 eV, or 25% of r²SCAN+rVV10's value. RPBE, without dispersion, has the same sign as r²SCAN+rVV10.", "zero_point_term_to_add_eV": {"r²SCAN+rVV10": 0.06}}, {"quantity": "reverse barrier", "definition": "The energy of the saddle less that of the path's end.", "eV": {"r²SCAN+rVV10": 1.13, "CCSD(T) on a cluster": 1.27, "HSE06-D3(BJ)": 1.04, "rev-vdW-DF2": 0.98, "RPBE": 1.65, "ωB97M-V on a cluster": 1.15}, "agreement": "The slab's 3 methods with dispersion span 0.15 eV, or 13% of r²SCAN+rVV10's value.", "zero_point_term_to_add_eV": {"r²SCAN+rVV10": 0.1}}, {"quantity": "largest rise", "definition": "Each method's own largest rise from one state to a later one, between the reactants and the products, among the states that it calculated. In r²SCAN+rVV10 it's from the adsorbed complex to the saddle.", "eV": {"r²SCAN+rVV10": 0.93, "CCSD(T) on a cluster": 1.17, "HSE06-D3(BJ)": 1.06, "rev-vdW-DF2": 0.86, "RPBE": 1.28, "ωB97M-V on a cluster": 1.06}, "agreement": "The slab's 3 methods with dispersion span 0.20 eV, or 22% of r²SCAN+rVV10's value.", "zero_point_term_to_add_eV": {"r²SCAN+rVV10": 0.03}}, {"quantity": "adsorption energy", "definition": "The energy of the adsorbed complex less that of the reactants apart. It's negative where the gas binds, before it reacts. Only places near the reacting sites were searched.", "eV": {"r²SCAN+rVV10": -0.2, "CCSD(T) on a cluster": -0.16, "HSE06-D3(BJ)": -0.17, "rev-vdW-DF2": -0.16, "RPBE": 0.05, "ωB97M-V on a cluster": -0.16}, "agreement": "The slab's 3 methods with dispersion agree on the sign, and span 0.04 eV, or 20% of r²SCAN+rVV10's value. RPBE, without dispersion, has the opposite sign to r²SCAN+rVV10.", "zero_point_term_to_add_eV": {"r²SCAN+rVV10": 0.03}}, {"quantity": "reaction energy", "definition": "The energy of the products apart less that of the reactants apart. It's negative where the step releases energy. The surface after was relaxed from this path's end, and may not be in its lowest form.", "eV": {"r²SCAN+rVV10": -0.08, "CCSD(T) on a cluster": 0.11, "HSE06-D3(BJ)": 0.24, "rev-vdW-DF2": 0.05, "RPBE": -0.4, "ωB97M-V on a cluster": 0.11}, "agreement": "The slab's 3 methods with dispersion disagree on the sign, and span 0.32 eV. RPBE, without dispersion, has the same sign as r²SCAN+rVV10. CCSD(T) on a cluster has the opposite sign to r²SCAN+rVV10. ωB97M-V on a cluster has the opposite sign to r²SCAN+rVV10.", "zero_point_term_to_add_eV": {"r²SCAN+rVV10": -0.08}}, {"quantity": "reaction energy before anything leaves", "definition": "The energy of the path's end less that of the reactants apart.", "eV": {"r²SCAN+rVV10": -0.4, "CCSD(T) on a cluster": -0.26, "HSE06-D3(BJ)": -0.16, "rev-vdW-DF2": -0.27, "RPBE": -0.36, "ωB97M-V on a cluster": -0.25}, "agreement": "The slab's 3 methods with dispersion agree on the sign, and span 0.24 eV, or 60% of r²SCAN+rVV10's value. RPBE, without dispersion, has the same sign as r²SCAN+rVV10.", "zero_point_term_to_add_eV": {"r²SCAN+rVV10": -0.05}}, {"quantity": "desorption energy of what leaves", "definition": "The energy of the products apart less that of the path's end. It includes the surface's relaxation afterwards, and no barrier to it was searched for.", "eV": {"r²SCAN+rVV10": 0.32, "CCSD(T) on a cluster": 0.37, "HSE06-D3(BJ)": 0.4, "rev-vdW-DF2": 0.33, "RPBE": -0.04, "ωB97M-V on a cluster": 0.37}, "agreement": "The slab's 3 methods with dispersion agree on the sign, and span 0.08 eV, or 25% of r²SCAN+rVV10's value. RPBE, without dispersion, has the opposite sign to r²SCAN+rVV10.", "zero_point_term_to_add_eV": {"r²SCAN+rVV10": -0.03}}], "rate_constants": {"about": "log₁₀ of rates in s⁻¹ over one saddle at one site, by harmonic transition-state theory. Each takes its method's energies, and r²SCAN+rVV10's quantum vibrations of the atoms that the zero-point terms cover, with those under 50 cm⁻¹ raised to that. The spread is that of the methods with dispersion. It isn't the whole error, since tunnelling, other paths, anharmonic motion and the other atoms' entropy are left out. None is given where a barrier is too low for the theory, or from a molecule that the method binds by under 3kT. They haven't been checked against measurements, and aren't rates of growth or etching.", "tables": [{"of": "From the gas over the saddle. It's for a free site and an ideal gas at 1 Torr, and holds while adsorbed molecules mostly desorb again. None is given where they would mostly fill the site.", "rates": [{"celsius": 25, "log10_per_second": {"r²SCAN+rVV10": -11.2, "CCSD(T) on a cluster": -15.9, "HSE06-D3(BJ)": -13.8, "rev-vdW-DF2": -10.8, "RPBE": -20.6, "ωB97M-V on a cluster": -14.1}, "spread_in_decades": 5.1}, {"celsius": 250, "log10_per_second": {"r²SCAN+rVV10": -5.8, "CCSD(T) on a cluster": -8.5, "HSE06-D3(BJ)": -7.3, "rev-vdW-DF2": -5.6, "RPBE": -11.2, "ωB97M-V on a cluster": -7.5}, "spread_in_decades": 2.9}, {"celsius": 600, "log10_per_second": {"r²SCAN+rVV10": -2.9, "CCSD(T) on a cluster": -4.5, "HSE06-D3(BJ)": -3.8, "rev-vdW-DF2": -2.7, "RPBE": -6.1, "ωB97M-V on a cluster": -3.9}, "spread_in_decades": 1.8}]}, {"of": "From the adsorbed complex over the saddle. The molecule can desorb instead, so this doesn't rank gases by how readily they react.", "rates": [{"celsius": 25, "log10_per_second": {"r²SCAN+rVV10": -6.0, "CCSD(T) on a cluster": -10.2, "HSE06-D3(BJ)": -8.2, "rev-vdW-DF2": -5.0, "RPBE": null, "ωB97M-V on a cluster": -8.2}, "spread_in_decades": 5.2}, {"celsius": 250, "log10_per_second": {"r²SCAN+rVV10": 0.4, "CCSD(T) on a cluster": -2.0, "HSE06-D3(BJ)": -0.9, "rev-vdW-DF2": 1.0, "RPBE": null, "ωB97M-V on a cluster": null}}]}, {"of": "Backwards from the path's end over the saddle. The molecule can desorb instead, so this doesn't rank gases by how readily they react.", "rates": [{"celsius": 25, "log10_per_second": {"r²SCAN+rVV10": -9.2, "CCSD(T) on a cluster": -11.5, "HSE06-D3(BJ)": -7.6, "rev-vdW-DF2": -6.5, "RPBE": null, "ωB97M-V on a cluster": -9.6}, "spread_in_decades": 5.0}, {"celsius": 250, "log10_per_second": {"r²SCAN+rVV10": -0.5, "CCSD(T) on a cluster": -1.8, "HSE06-D3(BJ)": 0.4, "rev-vdW-DF2": 1.0, "RPBE": null, "ωB97M-V on a cluster": -0.7}, "spread_in_decades": 2.8}, {"celsius": 600, "log10_per_second": {"r²SCAN+rVV10": 4.1, "CCSD(T) on a cluster": 3.3, "HSE06-D3(BJ)": 4.6, "rev-vdW-DF2": 5.0, "RPBE": null, "ωB97M-V on a cluster": 3.9}, "spread_in_decades": 1.7}]}]}, "notes": ["A separate search over sites and conformers found no product of this equation alone that lies more than 0.05 eV below this path's."], "states": {"about": "All of these are r²SCAN+rVV10's, unless a key names another method. An atom's number is its place in the cell, and a bonded neighbour is any atom within about 1.3 times the sum of the covalent radii, which at a saddle can be a mere contact. Energies count from the surface before the step, with any arriving gas far away. An imaginary wavenumber is from DFT's curvature along a direction that the optimiser's model gave, so its size is roughly a lower limit. Stiff vibrations are the harmonic ones above 1300 cm⁻¹, of the atoms around the reacting bonds alone. A slab's gap and edges are those of the whole thin slab at its k-points, surface states and underside included, so they aren't the material's own. Those points omit Γ, so they can overstate even the slab's gap, and serve only to compare states. Where a molecule has no bound empty level, its LUMO is a state of its box. The dipole is the whole cell's, and is positive where its positive end is on top. Bader's charges are left out where their basins were doubtful, and on a slab with covalent bonds between like atoms, where their signs can mislead. Hirshfeld's are on another scale, and are usually several times smaller. ", "in_order": [{"state": "the surface before the step", "is": "a minimum", "lengths_Å": {"Si49–I73": 2.45}, "bonded_neighbours_Å": {"Si49": "Si48 2.33, Si41 2.33, Si52 2.41, I73 2.45", "I73": "Si49 2.45"}, "hirshfeld_charges_e": {"Si49": 0.04, "I73": -0.04}, "gap_eV": {"r²SCAN+rVV10": 1.4, "HSE06-D3(BJ)": 1.84}, "band_edges_from_the_vacuum_eV": {"r²SCAN+rVV10": {"highest_filled": -5.53, "lowest_empty": -4.13}, "HSE06-D3(BJ)": {"highest_filled": -5.86, "lowest_empty": -4.01}}, "dipole_e_Å": -0.28}, {"state": "the arriving gas", "is": "a molecule of H₂O", "lengths_Å": {"O81–H82": 0.96}, "stiff_vibrations_per_cm": [1629, 3778, 3882], "bonded_neighbours_Å": {"O81": "H82 0.96, H83 0.96", "H82": "O81 0.96"}, "hirshfeld_charges_e": {"O81": -0.31, "H82": 0.15}, "homo_lumo_gap_eV": {"r²SCAN+rVV10": 7.19, "HSE06-D3(BJ)": 7.95}}, {"state": "the adsorbed complex", "is": "a minimum off the path, the lowest that was found with the gas whole, which may lie at another site", "energy_eV": -0.2, "lengths_Å": {"O81–H82": 0.97, "H82–I74": 2.94, "H82–I78": 3.12}, "stiff_vibrations_per_cm": [1616, 3725, 3841], "bonded_neighbours_Å": {"I74": "Si50 2.45", "I78": "Si54 2.44", "O81": "H83 0.96, H82 0.97", "H82": "O81 0.97"}, "hirshfeld_charges_e": {"I74": -0.02, "I78": -0.01, "O81": -0.31, "H82": 0.09}, "gap_eV": {"r²SCAN+rVV10": 1.4, "HSE06-D3(BJ)": 1.85}, "dipole_e_Å": -0.41}, {"state": "the path's start", "is": "a minimum", "energy_eV": 0.32, "lengths_Å": {"Si49–O81": 2.52, "I73–H82": 2.98, "O81–H82": 0.97, "Si49–I73": 2.5}}, {"state": "the saddle", "is": "a saddle", "energy_eV": 0.73, "lengths_Å": {"Si49–O81": 1.83, "I73–H82": 2.19, "O81–H82": 1.03, "Si49–I73": 3.14}, "angles_deg": {"H82–O81–Si49": 105, "I73–Si49–O81": 68, "O81–H82–I73": 133, "Si49–I73–H82": 48}, "stiff_vibrations_per_cm": [1552, 2584, 3170], "bonded_neighbours_Å": {"Si49": "O81 1.83, Si41 2.37, Si48 2.38, Si52 2.44, I73 3.14", "I73": "Si49 3.14", "O81": "H83 1.00, H82 1.03, Si49 1.83", "H82": "O81 1.03"}, "hirshfeld_charges_e": {"Si49": 0.14, "I73": -0.25, "O81": -0.16, "H82": 0.08}, "gap_eV": {"r²SCAN+rVV10": 1.36, "HSE06-D3(BJ)": 1.81}, "dipole_e_Å": -0.46}, {"state": "the path's end", "is": "a minimum", "energy_eV": -0.4, "lengths_Å": {"Si49–O81": 1.65, "I73–H82": 1.62, "O81–H82": 2.13, "Si49–I73": 5.18}, "stiff_vibrations_per_cm": [2229, 3595], "bonded_neighbours_Å": {"Si49": "O81 1.65, Si41 2.36, Si48 2.36, Si52 2.41", "I73": "H82 1.62", "O81": "H83 0.97, Si49 1.65", "H82": "I73 1.62"}, "hirshfeld_charges_e": {"Si49": 0.16, "I73": -0.06, "O81": -0.28, "H82": 0.03}, "gap_eV": {"r²SCAN+rVV10": 1.33, "HSE06-D3(BJ)": 1.79}, "dipole_e_Å": -0.39}, {"state": "the surface after the step", "is": "a minimum", "lengths_Å": {"Si49–O81": 1.64}, "stiff_vibrations_per_cm": [3654], "bonded_neighbours_Å": {"Si49": "O81 1.64, Si41 2.36, Si48 2.36, Si52 2.41", "O81": "H83 0.97, Si49 1.64"}, "hirshfeld_charges_e": {"Si49": 0.17, "O81": -0.3}, "gap_eV": {"r²SCAN+rVV10": 1.35, "HSE06-D3(BJ)": 1.8}, "band_edges_from_the_vacuum_eV": {"r²SCAN+rVV10": {"highest_filled": -5.47, "lowest_empty": -4.12}, "HSE06-D3(BJ)": {"highest_filled": -5.81, "lowest_empty": -4.0}}, "dipole_e_Å": -0.28}, {"state": "the leaving gas", "is": "a molecule of HI", "lengths_Å": {"I73–H82": 1.61}, "stiff_vibrations_per_cm": [2340], "bonded_neighbours_Å": {"I73": "H82 1.61", "H82": "I73 1.61"}, "hirshfeld_charges_e": {"I73": -0.04, "H82": 0.04}, "homo_lumo_gap_eV": {"r²SCAN+rVV10": 5.61, "HSE06-D3(BJ)": 6.2}}]}, "structures": {"about": "Positions in Å of the reacting groups and the atoms that hold them, with the vacuum along +z. The minima and saddles are r²SCAN+rVV10's. The slab is periodic in its plane, so two bonded atoms may be printed a cell apart.", "the path's start": "Si41 4.14 6.67 13.65; Si48 1.48 4.01 13.64; Si49 3.27 4.88 14.94; Si52 4.97 3.19 14.84; I73 3.08 5.07 17.42; O81 1.48 6.64 15.12; H82 1.93 7.24 15.74; H83 0.88 6.17 15.72", "the saddle": "Si41 4.11 6.69 13.69; Si48 1.49 4.00 13.56; Si49 3.17 4.93 14.96; Si52 4.90 3.22 14.89; I73 3.75 5.01 18.04; O81 1.86 5.84 15.87; H82 2.28 6.05 16.79; H83 1.09 5.27 16.11", "the path's end": "Si41 4.12 6.71 13.69; Si48 1.45 4.03 13.65; Si49 3.21 4.93 14.93; Si52 4.92 3.24 14.92; I73 2.70 5.91 19.99; O81 2.82 5.30 16.49; H82 3.33 5.78 18.50; H83 2.02 4.86 16.83"}, "notes_on_the_results": {"doubts": ["The layer is crowded, with a I of the reacting atom 3.76 Å from another atom's, and the energies include that strain or its relief.", "The path's start lies 0.52 eV above the adsorbed complex. No path up to it was converged, so a higher saddle may lie there."]}, "run_times": ["search for the step's paths with the learned potential PET-MAD and D3(BJ) (83 atoms): 2,390 s on 16 vCPUs (AMD EPYC).", "starts for a second search with the learned potential PET-MAD and D3(BJ) (83 atoms): 201 s on 8 vCPUs (AMD EPYC).", "searches for saddles and their ends with a learned potential, and not DFT (83 atoms): 31 s on one shared H100.", "single points on a second search's paths with the learned potential PET-MAD and D3(BJ) (83 atoms): 63 s on 4 vCPUs (AMD EPYC).", "search for the lowest product with the learned potential PET-MAD and D3(BJ) (83 atoms): 162 s on 16 vCPUs (AMD EPYC).", "first guesses at the step's saddles with the learned potential PET-MAD and D3(BJ) (83 atoms): 449 s on 16 vCPUs (AMD EPYC).", "relaxations with a learned potential, and not DFT (81 atoms): 31 s on one shared H100.", "checks of the proposed structures with the learned potential PET-MAD and D3(BJ) (83 atoms): 39 s on 8 vCPUs (Intel Xeon).", "single points of a molecule or a capped cluster in HSE06-D3(BJ), ωB97M-V, r²SCAN+rVV10, in a triple-zeta basis, in PySCF, 7 runs (2 to 17 atoms): 10 to 170 s each on 8 vCPUs (AMD EPYC, Intel Xeon).", "CCSD(T) of a molecule or a capped cluster in a triple-zeta basis, with MP2 in a quadruple-zeta one, in PySCF, 4 runs (2 to 15 atoms): 6 to 252 s each on 8 vCPUs (AMD EPYC, Intel Xeon).", "CCSD(T) of a molecule or a capped cluster in a triple-zeta basis, with MP2 in a quadruple-zeta one, in PySCF, 3 runs (17 atoms): 365 to 390 s each on 16 vCPUs (AMD EPYC, Intel Xeon)."]}